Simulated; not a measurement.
{"formula": "C13H16Ru", "space_group": "P-1", "property": "Bader charges", "method": {"name": "r²SCAN+rVV10, with Bader's analysis of the density", "program": "our DFT code", "known_error": "In our tests on over 100 crystals, our DFT code's and VASP's mean charges of an element differed by 0.01 e in the median, and by about 0.3 e at most, in perchlorates, where our DFT code's match a calculation with all the electrons."}, "notes": ["Sites are numbered by element in the order of the structure's list, and are given only where an element's atoms differ by 0.05 e or more.", "A Bader charge is not an oxidation state: in a salt it's usually smaller, and in an alloy it also counts how the atoms share the space.", "Our own script averages the atoms' charges, and gives any maximum of the density on a bond between two like atoms of a non-metal or metalloid to those atoms.", "The remaining notes are on the crystal's structure and ground state.", "In a crystal of molecules, the gap in r²SCAN+rVV10 was typically 35 to 45% narrower than by G₀W₀ in our tests."], "values": {"mean_charges_e": {"Ru": 0.66, "C": -0.09, "H": 0.03}, "charges_of_unlike_sites_e": {"C1": -0.13, "C2": -0.12, "C3": -0.1, "C4": -0.07, "C5": -0.1, "C6": 0.0, "C7": -0.1, "C8": -0.13, "C9": 0.03, "C10": 0.03, "C11": -0.16, "C12": -0.13, "C13": -0.17, "H1": 0.05, "H2": 0.08, "H3": -0.01, "H4": 0.02, "H5": 0.02, "H6": 0.08, "H7": 0.07, "H8": 0.03, "H9": 0.06, "H10": 0.0, "H11": -0.01, "H12": 0.03, "H13": 0.05, "H14": 0.05, "H15": -0.01, "H16": 0.0}, "mean_basin_volumes_Å3": {"Ru": 17.0, "C": 9.7, "H": 6.4}}, "structure": {"cell": {"a": 7.555, "b": 8.201, "c": 8.397, "alpha": 90.34, "beta": 108.79, "gamma": 92.28}, "sites": [["Ru", "2i", 0.2287, 0.2423, 0.2642], ["C", "2i", 0.0111, 0.9415, 0.8001], ["C", "2i", 0.0099, 0.3017, 0.3773], ["C", "2i", 0.0777, 0.7893, 0.7733], ["C", "2i", 0.1453, -0.006, 0.3257], ["C", "2i", 0.164, 0.2375, 0.5034], ["C", "2i", 0.2197, 0.8351, 0.2936], ["C", "2i", 0.2262, 0.0812, 0.4797], ["C", "2i", 0.244, 0.4453, 0.1053], ["C", "2i", 0.2607, 0.3885, 0.9389], ["C", "2i", 0.3859, 0.2421, 0.9643], ["C", "2i", 0.4035, 0.4493, 0.2551], ["C", "2i", 0.4355, 0.186, 0.1449], ["C", "2i", 0.4919, 0.6946, 0.7218], ["H", "2i", 0.0379, 0.5782, 0.608], ["H", "2i", 0.0764, 0.0098, 0.9165], ["H", "2i", 0.1204, 0.3557, 0.8533], ["H", "2i", 0.1529, 0.7331, 0.3397], ["H", "2i", 0.1447, 0.5402, 0.0949], ["H", "2i", 0.1921, 0.7383, 0.8712], ["H", "2i", 0.2334, 0.3073, 0.6181], ["H", "2i", 0.1917, 0.8145, 0.1591], ["H", "2i", 0.344, 0.0315, 0.5755], ["H", "2i", 0.3162, 0.4887, 0.8797], ["H", "2i", 0.3163, 0.1416, 0.878], ["H", "2i", 0.3703, 0.8323, 0.3571], ["H", "2i", 0.3755, 0.7129, 0.6085], ["H", "2i", 0.4354, 0.545, 0.3514], ["H", "2i", 0.4857, 0.7253, 0.0656], ["H", "2i", 0.4955, 0.0663, 0.1668]], "relaxed_in": "r²SCAN+rVV10", "starting_structure": "a measured one from the Crystallography Open Database"}, "ground_state": {"method": "r²SCAN+rVV10", "program": "our DFT code", "energy_above_hull_meV_per_atom": 162, "magnetic_order": "none"}, "run_times": {"this_property": ["Our DFT code, r²SCAN+rVV10 single point with Bader charges (60 atoms, 80 k-points): 27 s on 16 vCPUs (AMD EPYC)."]}}